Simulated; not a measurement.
{"formula": "Sc2Hf3TiN6", "space_group": "C2/m", "property": "band gap", "method": {"name": "HSE06, without phonons or spin–orbit coupling", "program": "dft", "known_error": "In our tests HSE06 closed several narrow gaps, of up to 0.3 eV, and an optical one of 0.75 eV. A zero can also be false where the real crystal has a lower symmetry."}, "notes": ["The calculation keeps the crystal's symmetry, so it could miss a gap that needs orbitals or charges to order, or atoms to pair."], "structure": {"cell": {"a": 13.783, "b": 3.166, "c": 6.318, "beta": 103.02}, "sites": [["Sc", "4i", 0.3349, 0, 0.1699], ["Hf", "2a", 0, 0, 0], ["Hf", "4i", 0.3351, 0, 0.6638], ["Ti", "2c", 0, 0, 0.5], ["N", "4i", 0.1656, 0, 0.0865], ["N", "4i", 0.1663, 0, 0.582], ["N", "4i", 0.4994, 0, 0.7483]], "relaxed_in": "r²SCAN", "starting_structure": "a calculated one from the Alexandria database"}, "values": {"band_gap_eV": 0.0}, "ground_state": {"method": "r²SCAN", "program": "dft", "energy_above_hull_meV_per_atom": 21, "band_gap_eV": 0.0, "band_gap_with_spin_orbit_eV": 0.0, "magnetic_order": "none"}, "run_times": {"this_property": ["HSE06 single point with band energies (12 atoms, 120 k-points, bands at 14 k-points): 38 s on 16 vCPUs (AMD EPYC).", "HSE06 single point (12 atoms, 120 k-points): 24 s on 16 vCPUs (AMD EPYC).", "Together these used 17 vCPU-minutes."]}}